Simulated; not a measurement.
{"formula": "C13H18N2O4S", "space_group": "P-1", "property": "band gap", "method": {"name": "HSE06, without phonons or spin–orbit coupling, but for the values that name the coupling", "program": "dft", "known_error": "In our tests on crystals of molecules or rare-gas atoms, HSE06's gap was 2 to 4.6 eV narrower than our G₀W₀'s and 3.8 narrower than one measured band gap, though 0.3 above one edge of absorption."}, "notes": ["Coordinates of k are in the reciprocal axes of the conventional cell."], "values": {"band_gap_eV": 4.83, "gap_type": "indirect, but nearly direct", "valence_top_at": "zone-boundary point k = (0, 0, 0.5)", "conduction_bottom_at": "zone-boundary point k = (0, 0.5, 0)", "least_direct_gap_eV": 4.85, "least_direct_gap_at": "Γ", "band_gap_with_spin_orbit_eV": 4.83}, "structure": {"cell": {"a": 7.837, "b": 8.892, "c": 10.092, "alpha": 87.37, "beta": 80.49, "gamma": 75.45}, "sites": [["C", "2i", 0.0445, 0.3277, 0.3674], ["C", "2i", 0.0665, 0.2671, 0.1254], ["C", "2i", 0.0823, 0.5267, 0.1867], ["C", "2i", 0.0972, 0.7705, 0.256], ["C", "2i", 0.1418, 0.8633, 0.3589], ["C", "2i", 0.1326, 0.3563, 0.225], ["C", "2i", 0.2913, 0.9113, 0.9262], ["C", "2i", 0.3365, 0.2993, 0.206], ["C", "2i", 0.3629, 0.1852, 0.6074], ["C", "2i", 0.3741, 0.3388, 0.5892], ["C", "2i", 0.3941, 0.1185, 0.7304], ["C", "2i", 0.412, 0.4151, 0.6934], ["C", "2i", 0.439, 0.3355, 0.8135], ["H", "2i", 0.0614, 0.4341, 0.8133], ["H", "2i", 0.0775, 0.6873, 0.8699], ["H", "2i", 0.0169, 0.9424, 0.4037], ["H", "2i", 0.1005, 0.6366, 0.6265], ["H", "2i", 0.0823, 0.3922, 0.4423], ["H", "2i", 0.0808, 0.2045, 0.3916], ["H", "2i", 0.0909, 0.1441, 0.1519], ["H", "2i", 0.1312, 0.278, 0.0223], ["H", "2i", 0.1522, 0.5471, 0.0874], ["H", "2i", 0.162, 0.9945, 0.9323], ["H", "2i", 0.2049, 0.7926, 0.4366], ["H", "2i", 0.2272, 0.9357, 0.3088], ["H", "2i", 0.2771, 0.7935, 0.944], ["H", "2i", 0.3331, 0.1209, 0.5292], ["H", "2i", 0.3526, 0.3975, 0.4945], ["H", "2i", 0.3742, 0.9394, 0.9933], ["H", "2i", 0.42, 0.5351, 0.6845], ["H", "2i", 0.4683, 0.3919, 0.897], ["O", "2i", 0.0349, 0.8265, 0.1572], ["O", "2i", 0.1292, 0.618, 0.2837], ["O", "2i", 0.2978, 0.8682, 0.6668], ["O", "2i", 0.433, 0.3766, 0.1429], ["N", "2i", 0.3951, 0.1553, 0.261], ["N", "2i", 0.4311, 0.1876, 0.8318], ["S", "2i", 0.3979, 0.9177, 0.7581]], "relaxed_in": "r²SCAN+rVV10", "starting_structure": "a measured one from the Crystallography Open Database"}, "ground_state": {"method": "r²SCAN+rVV10", "program": "dft", "energy_above_hull_meV_per_atom": 219, "band_gap_eV": 3.62, "magnetic_order": "none"}, "notes_on_the_results": {"notes": ["Spin–orbit coupling doesn't change the gap in r²SCAN on this structure, and so is taken not to change HSE06's.", "The remaining notes are on the crystal's structure and ground state.", "Its volume ends 8% smaller than in the measured structure from which it began. The calculation leaves out thermal and zero-point expansion."]}, "run_times": {"this_property": ["HSE06 single point with band energies (76 atoms, 12 k-points, bands at 7 k-points): 55 s on 32 vCPUs (Intel Xeon).", "r²SCAN single point, 2 runs (76 atoms): 6 s (18 k-points) and 41 s (72 k-points) on 16 vCPUs.", "r²SCAN single point with band energies, 2 runs (76 atoms, 18 k-points): 16 s (bands at 66 k-points) and 35 s (bands at 30 k-points) on 16 vCPUs.", "r²SCAN+SOC single point with band energies (76 atoms, 18 k-points, with a search for the band edges over many further k-points): 68 s on 16 vCPUs (Intel Xeon).", "Together these used 74 vCPU-minutes.", "Of these, the runs added for a study of the band edges with spin–orbit coupling (methods run: r²SCAN, r²SCAN+SOC) used 44 vCPU-minutes.", "A calculation may also rest on runs that weren't added for it."]}}